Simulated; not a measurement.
{"material": "amorphous Ga₂₇Te₅₉Se₁₄", "family": "selector and phase-change alloys", "design": {"base": "Te", "second": "Ga", "second_percent": 27, "third": "Se", "third_percent": 14, "fourth": null, "fourth_percent": 0}, "nominal_atomic_percent": {"Ga": 27.0, "Se": 14.0, "Te": 59.0}, "method": "One cell of this glass, which learned potentials quenched from the melt and DFT then relaxed. One cell's values scatter about the glass's. The melts were cooled under a load, which was chosen to bring six trial glasses near their measured densities. So fast a quench leaves more disorder than a real glass has, and the composition may really crystallise or unmix. VASP then calculated the cells in r²SCAN+rVV10 at one k-point, without spin. A cell counts as relaxed if no force is over 0.15 eV/Å. A learned potential proposes how the ions follow a strain or a field, and directions in which it slides are pinned. That can leave one cell's modulus a fifth too high. The moduli are Voigt's averages, an upper bound. Neighbours are counted within 0.4 Å of the sum of their covalent radii but not across four-membered rings, and their means are over the atoms. The mean bond length averages each kind of bond's median. The formation energy is from the elements' crystals and molecules, whose runs had their own cutoff and k-meshes, with no correction. The electrons' responses are plain r²SCAN's. The spectrum is of independent electrons on a finer mesh, with the empty bands raised by HSE06's shift. Tauc's line is fitted where α is 100,000 to 400,000 per cm. The index is at 1550 nm, from that spectrum alone. The index leaves out the defects' absorption, below the Tauc gap or under 0.25 eV in r²SCAN. A nearly gapless cell's index can be a fifth from the others'.", "check_against_measurements": {"summary": "Against measurements on chalcogenide films and glasses, this method's mean error, and its root-mean-square error in a change, were: density 3% low and 4% (32 cases, and 1 with no value); Young's modulus 14% low and 20% (32 cases); index 7% high and 11% (18 cases); dielectric constant κ 4% high and 24% (8 cases, and 2 with no value); Tauc gap 22% low and 29% (27 cases). Over amorphous materials of all sorts, they were 1% high and 2% for 50 bond lengths, and 1% high and 13% for 53 coordination numbers. Between like materials the Tauc gap did no better than predicting no change. There were too few cases to judge dielectric constant κ. No formation energy or thermal conductivity was compared.", "properties": {"density": {"bar": "met", "least_change_taken_as_resolved": "10%"}, "Young's modulus": {"bar": "missed, with an error in a change of 20%, against a bar of 13% and 44% for predicting no change", "least_change_taken_as_resolved": "22%"}, "refractive index": {"bar": "missed, with an error in a change of 11%, against a bar of 3.5% and 22% for predicting no change", "least_change_taken_as_resolved": "13%"}, "mean bond length": {"bar": "missed, with an error in a change of 2.7% among films, against a bar of 2% and 22% for predicting no change", "least_change_taken_as_resolved": "4%"}, "mean coordination number": {"bar": "missed, with an error in a change of 13% (15% among films), against a bar of 10% and 69% for predicting no change", "least_change_taken_as_resolved": "17%"}}, "failed": {"Tauc gap, between like materials": "an error in a change of 29%, against a bar of 9% and 24% for predicting no change"}}, "atoms_in_the_cell": {"Ga": 28, "Se": 14, "Te": 60}, "density_g_per_cm3": 5.27, "youngs_modulus_gpa": 20.704, "mean_coordination": 2.922, "mean_bond_length_angstrom": 2.64, "formation_energy_ev_per_atom": -0.231, "static_dielectric_constant": 19.952, "refractive_index": 3.532, "tauc_gap_ev": 0.954, "bulk_modulus_gpa": 15.876, "shear_modulus_gpa": 8.071, "electronic_dielectric_constant": 11.65, "hse06_gap_between_levels_at_gamma_ev": 0.929, "failures": [], "structure_from_the_learned_potential": {"cubic_cell_side_angstrom": 14.905, "positions_angstrom": {"Ga": [[1.877, 9.511, 11.043], [6.957, 5.956, 8.658], [8.346, 8.192, 4.28], [4.604, 14.155, 9.079], [2.418, 2.297, 11.118], [6.626, 10.007, 2.205], [0.055, 5.949, 4.93], [8.318, 0.203, 9.094], [10.111, 14.589, 14.082], [9.282, 11.748, 4.335], [7.322, 13.732, 1.661], [11.137, 5.159, 4.436], [4.852, 8.297, 11.521], [5.268, 2.722, 8.363], [9.809, 2.174, 6.725], [1.911, 5.631, 1.904], [11.994, 13.401, 6.293], [8.097, 2.098, 0.043], [12.012, 12.911, 10.104], [10.583, 8.579, 2.266], [4.68, 1.617, 2.177], [13.225, 8.436, 10.476], [14.504, 11.242, 8.161], [13.705, 7.806, 2.016], [3.992, 5.459, 10.575], [11.684, 2.324, 13.538], [7.88, 4.018, 3.253], [3.883, 12.153, 0.936]], "Se": [[6.119, 4.453, 7.024], [10.396, 9.522, 4.543], [11.694, 6.39, 2.309], [4.751, 0.709, 7.155], [6.88, 2.031, 10.165], [4.958, 7.23, 9.243], [8.185, 0.468, 6.758], [14.382, 12.99, 9.747], [0.188, 4.501, 3.049], [3.08, 3.669, 9.235], [8.427, 11.636, 2.003], [10.68, 13.642, 4.305], [9.165, 0.339, 1.396], [9.344, 1.756, 12.888]], "Te": [[2.175, 14.111, 6.249], [11.573, 6.565, 13.647], [5.873, 14.598, 3.649], [8.635, 5.811, 5.122], [0.932, 2.451, 5.775], [7.743, 9.851, 9.446], [3.175, 14.748, 11.217], [8.3, 9.525, 12.101], [12.486, 9.518, 8.057], [0.729, 7.413, 0.336], [0.788, 0.812, 8.019], [4.757, 9.76, 0.479], [1.805, 0.612, 14.494], [1.594, 9.473, 8.369], [13.212, 0.779, 1.738], [5.392, 3.523, 3.781], [6.822, 13.283, 10.11], [2.116, 1.202, 2.216], [10.116, 2.673, 4.121], [4.047, 12.483, 3.525], [0.397, 12.359, 2.401], [6.83, 7.229, 12.815], [11.778, 3.087, 1.104], [12.279, 9.655, 0.586], [8.076, 4.341, 10.51], [14.525, 8.623, 4.392], [2.005, 9.514, 3.205], [8.134, 7.924, 1.596], [3.442, 12.146, 7.776], [8.361, 4.53, 0.754], [11.614, 11.537, 12.264], [5.627, 4.466, 12.359], [14.414, 12.37, 5.764], [1.96, 3.482, 13.541], [14.782, 7.26, 8.686], [5.765, 13.51, 14.429], [3.812, 4.58, 0.441], [12.713, 14.789, 13.866], [8.887, 7.64, 8.166], [13.345, 1.808, 4.671], [3.486, 7.009, 3.655], [4.089, 10.779, 11.512], [12.571, 12.033, 2.099], [1.531, 12.424, 14.726], [7.317, 11.744, 6.043], [10.184, 4.079, 8.43], [5.501, 1.443, 14.514], [14.476, 9.843, 12.212], [14.124, 5.441, 13.495], [2.517, 7.057, 12.041], [9.114, 12.552, 12.936], [12.779, 3.609, 11.506], [11.119, 7.031, 10.959], [10.739, 11.826, 8.025], [12.177, 0.955, 7.332], [12.785, 5.63, 6.326], [6.154, 9.543, 4.841], [10.863, 0.406, 10.008], [14.738, 1.634, 11.218], [2.442, 6.141, 6.031]]}}, "structure_relaxed_by_dft": {"cubic_cell_side_angstrom": 15.001, "positions_angstrom": {"Ga": [[1.939, 9.514, 11.169], [6.953, 5.918, 8.696], [8.364, 8.265, 4.326], [4.572, 14.238, 9.158], [2.438, 2.284, 11.23], [6.625, 10.179, 2.279], [0.004, 5.999, 5.007], [8.275, 0.146, 9.053], [10.254, 14.736, 14.183], [9.359, 11.873, 4.348], [7.423, 13.897, 1.646], [11.145, 5.192, 4.503], [4.964, 8.3, 11.627], [5.239, 2.691, 8.414], [9.807, 2.151, 6.711], [1.893, 5.639, 1.947], [12.144, 13.482, 6.357], [8.232, 2.164, 0.018], [12.037, 12.988, 10.118], [10.566, 8.632, 2.262], [4.745, 1.724, 2.04], [13.316, 8.449, 10.601], [14.593, 11.246, 8.311], [13.718, 7.8, 2.054], [4.052, 5.458, 10.699], [11.924, 2.32, 13.687], [7.946, 4.087, 3.241], [3.957, 12.328, 0.871]], "Se": [[6.106, 4.407, 7.056], [10.427, 9.606, 4.532], [11.674, 6.43, 2.36], [4.64, 0.686, 7.234], [6.875, 1.982, 10.197], [4.971, 7.218, 9.318], [8.219, 0.389, 6.714], [14.437, 13.056, 9.816], [0.169, 4.546, 3.131], [3.097, 3.674, 9.362], [8.469, 11.758, 2.02], [10.889, 13.683, 4.307], [9.286, 0.407, 1.397], [9.553, 1.838, 12.995]], "Te": [[2.03, 14.072, 6.372], [11.671, 6.602, 13.773], [5.935, 14.79, 3.6], [8.63, 5.863, 5.142], [0.925, 2.495, 5.937], [7.77, 9.866, 9.187], [3.152, 14.814, 11.319], [8.178, 9.836, 11.932], [12.588, 9.534, 8.09], [0.696, 7.455, 0.4], [0.742, 0.842, 8.141], [4.7, 9.847, 0.609], [1.788, 0.689, 14.601], [1.597, 9.473, 8.481], [13.325, 0.761, 1.881], [5.43, 3.603, 3.706], [6.807, 13.303, 10.093], [2.177, 1.252, 2.205], [10.157, 2.704, 4.122], [4.165, 12.667, 3.465], [0.444, 12.432, 2.321], [7.123, 7.356, 12.704], [12.065, 3.139, 1.129], [12.321, 9.646, 0.575], [7.991, 4.323, 10.616], [14.596, 8.691, 4.381], [1.998, 9.548, 3.2], [8.094, 8.029, 1.643], [3.445, 12.17, 7.853], [8.365, 4.597, 0.728], [11.69, 11.679, 12.32], [5.706, 4.528, 12.517], [14.635, 12.384, 5.847], [1.933, 3.538, 13.614], [14.902, 7.251, 8.826], [5.901, 13.604, 14.494], [3.796, 4.545, 0.482], [12.875, 14.845, 14.074], [8.962, 7.546, 8.27], [13.445, 1.837, 4.748], [3.453, 7.061, 3.711], [4.172, 10.779, 11.617], [12.724, 12.01, 2.171], [1.574, 12.574, 14.751], [7.393, 11.972, 6.041], [10.129, 4.018, 8.476], [5.639, 1.476, 14.475], [14.611, 9.865, 12.304], [14.245, 5.519, 13.633], [2.595, 7.078, 12.182], [9.229, 12.727, 13.004], [12.96, 3.621, 11.605], [11.16, 7.113, 11.098], [10.866, 11.819, 8.011], [12.192, 0.948, 7.382], [12.811, 5.654, 6.394], [6.234, 9.721, 4.931], [10.817, 0.355, 9.981], [14.852, 1.614, 11.223], [2.409, 6.21, 6.082]]}}, "run_times": ["melt and quench on a learned NEP in LAMMPS, and an anneal on PET-MAD-S 1.6, 6 runs (98 to 102 atoms): 971 to 1,168 s each on 4 vCPUs (AMD EPYC).", "r²SCAN+rVV10 relaxation in VASP, 6 runs (98 to 102 atoms): 733 to 1,400 s each on 16 vCPUs (AMD EPYC, Intel Xeon).", "r²SCAN response to a field in VASP, 2 runs (98 to 102 atoms): 4,191 to 6,660 s each on 16 vCPUs (AMD EPYC).", "r²SCAN+rVV10 force constants in VASP, 2 runs (98 to 102 atoms): 521 to 716 s each on 16 vCPUs (AMD EPYC, Intel Xeon).", "r²SCAN+rVV10 elastic constants in VASP, 6 runs (98 to 102 atoms): 864 to 1,448 s each on 16 vCPUs (AMD EPYC).", "HSE06 levels in VASP, 4 runs (98 to 102 atoms): 185 to 318 s each on 16 vCPUs (AMD EPYC, Intel Xeon).", "r²SCAN optical spectrum in VASP, 4 runs (98 to 102 atoms): 451 to 856 s each on 16 vCPUs (AMD EPYC, Intel Xeon).", "r²SCAN response to a field in VASP, with no result, 2 runs: 80 to 121 s each on 16 vCPUs (AMD EPYC, Intel Xeon)."]}